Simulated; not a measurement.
{"property": "charge levels of a point defect", "host": "bixbyite In₂O₃", "formula": "In2O3", "space_group": "Ia-3", "defect": "Mo on a site of In", "symbol": "Mo_In", "method": "The defects' values and the gaps are calculated by DFT, and not measured. The main ones are the hybrid HSE06's, with PBE0's and r²SCAN's beside them where those were obtained. The program is the DFT code, a plane-wave PAW code, at 420 eV, with one mean-value k-point in each supercell. In every functional the cell is held at r²SCAN's lattice, and the host's sites and the distances between them are r²SCAN's. At each charge r²SCAN relaxed many starts in the small cell (sites, bonds made or broken, spins and random moves), and the best of those in the main cell. HSE06 then relaxed the best few at the charges that might be stable, with further starts where a carrier might settle on one atom. PBE0, whose gap is wider, relaxed HSE06's lowest states again. Charged cells have Kumagai and Oba's correction (Phys. Rev. B 89, 195205), by our own code, with the static permittivity. Band edges are the perfect crystal's in the same functional, a hybrid's from a coarse mesh plus r²SCAN's change to a fine one, and they aren't shifted to the measured gap. As a check of the size, r²SCAN's lowest structures were relaxed again in the large cell. There is no spin–orbit coupling, dispersion term or vibrational energy. Each run's spin is collinear and fixed. Open shells with no net spin were tried only on dangling bonds in a covalent crystal, or where some moments had turned over by themselves. Holes on separate anions were mostly tried only with parallel spins, so their net spin is undecided.", "known_error": "Against 60 measured levels of pairs, most of them in Si and none a deep one in an oxide, this method's HSE06 missed by 0.09 eV on average and by at most 0.42, so close levels or spins may be in the wrong order, and 14 of the 60 came out metastable or at or beyond a band's edge. Against 18 measured binding energies HSE06 missed by 0.21 eV on average and by at most 0.74, nearly always binding too strongly. Other functionals' values weren't checked against measurements. Levels in wide-gap oxides and nitrides are probably less sure, since they move with the share of exact exchange. The large cell moved about 95% of r²SCAN's levels and bindings by 0.09 eV or less, though it tends to move a layered host's further. Searching 61 defects again, with three times the random moves, found a lower state in HSE06 for 5 of them, by 0.2 to 0.5 eV, and at 7 of 183 stable charges.", "definitions": "Each charge has the lowest sites, shape and spin that were found for it, so a level may join states on unlike sites. Levels are thermodynamic. Stable charges, structures and unlabelled values are HSE06's. A level at or just beyond an edge is of a localised state, and may lie inside the real gap, above all where HSE06's is too narrow. Another functional's values are for the same charges, from its own valence band, and may lie outside its own gap. They're left out where no such state was obtained in it, or its lowest isn't counted. A state isn't counted if a carrier has over 30% of its weight spread on the far half of the atoms, so shallow, hydrogen-like levels are missing, and such a donor or acceptor shows as charged across the gap. Nor is one in which the host breaks down at an extreme charge, by joining its anions with more holes than the parts bring or by further atoms leaving their sites, though most that have a milder charge's shape do count, as do most pairs with v_O at +2. Such states weren't searched in full. A state's energy is its cell's less the perfect cell's, with its electrons exchanged at the valence band's top and no reservoir for its atoms. Its nearest atoms are in Å from its middle. An atom's moment is the spin in its share of the cell, which can be a neighbour's dangling bond's. A small v is a vacancy.", "band_gap_eV": {"HSE06": 2.6, "PBE0": 3.3, "r2SCAN": 1.66}, "stable_charges_in_HSE06": [3, 2, 1], "charge_transition_levels": [{"transition": "(+3/+2)", "above_valence_band_eV": {"HSE06": 1.62, "PBE0": 1.98, "r2SCAN": 1.06, "r2SCAN_in_the_large_cell": 1.08}, "below_conduction_band_in_HSE06_eV": 0.99}, {"transition": "(+2/+1)", "above_valence_band_eV": {"HSE06": 2.31, "PBE0": 2.69, "r2SCAN": 1.7, "r2SCAN_in_the_large_cell": 1.71}, "below_conduction_band_in_HSE06_eV": 0.29}], "states": [{"method": "HSE06", "charge": 3, "stable_for_fermi_levels_eV": [0.0, 1.62], "net_spin_μB": 0, "structure": "One Mo lies on a 6-fold site of In, with 6 O at 1.83 to 2.19 Å.", "energy_eV": {"HSE06": 636.988}, "of_which_Kumagai_Oba_correction_eV": 1.285, "nearest_atoms": ["Mo 0.00 0.00 0.00", "O 0.95 -1.31 0.84", "O -0.95 -1.31 -0.84", "O 1.30 0.63 -1.12", "O -1.30 0.63 1.12", "O -1.15 1.25 -1.38", "O 1.15 1.25 1.38"]}, {"method": "HSE06", "charge": 2, "stable_for_fermi_levels_eV": [1.62, 2.31], "net_spin_μB": 1, "structure": "One Mo lies on a 6-fold site of In, with 6 O at 1.87 to 2.19 Å. Its largest moments, in μB, are 0.80 on Mo.", "energy_eV": {"HSE06": 638.603}, "of_which_Kumagai_Oba_correction_eV": 0.58, "nearest_atoms": ["Mo 0.00 0.00 0.00", "O 1.34 0.58 -1.16", "O -1.35 0.58 1.16", "O -1.04 -1.36 -0.90", "O 1.03 -1.36 0.90", "O 1.16 1.26 1.37", "O -1.16 1.26 -1.37"], "next_state_found": {"method": "HSE06", "higher_by_eV": {"HSE06": 0.16}, "net_spin_μB": 1, "structure": "One Mo lies on a 6-fold site of In, with 6 O at 1.91 to 2.11 Å. Its largest moments, in μB, are 0.78 on Mo."}}, {"method": "HSE06", "charge": 1, "stable_for_fermi_levels_eV": [2.31, 2.6], "net_spin_μB": 2, "structure": "One Mo lies on a 6-fold site of In, with 6 O at 2.01 to 2.16 Å. Its largest moments, in μB, are 1.60 on Mo.", "energy_eV": {"HSE06": 640.917}, "of_which_Kumagai_Oba_correction_eV": 0.154, "nearest_atoms": ["Mo 0.00 0.00 0.00", "O 0.70 -1.22 -1.43", "O -1.44 -0.92 1.05", "O 0.70 1.22 1.43", "O -1.44 0.92 -1.06", "O 1.22 1.37 -1.16", "O 1.22 -1.37 1.16"], "next_state_found": {"method": "HSE06", "higher_by_eV": {"HSE06": 0.15}, "net_spin_μB": 2, "structure": "One Mo lies on a 6-fold site of In, with 6 O at 2.02 to 2.10 Å. Its largest moments, in μB, are 1.62 on Mo."}}], "search": {"charges_tried": [-1, 0, 1, 2, 3, 4], "r2SCAN_relaxations_in_the_small_cell": 259, "r2SCAN_relaxations_in_the_main_cell": 12, "HSE06_relaxations": 5}, "host_crystal": {"lattice": "relaxed in r²SCAN", "primitive_cell_Å": ["5.0785 5.0785 5.0785", "5.0785 -5.0785 -5.0785", "-5.0785 5.0785 -5.0785"], "atoms_Å": ["In 0.0000 0.0000 0.0000", "In 0.0000 5.0785 0.0000", "In 0.0000 0.0000 -5.0785", "In 5.0785 0.0000 0.0000", "In -2.1945 5.0785 -2.5393", "In 7.2731 0.0000 -2.5393", "In 2.1945 0.0000 -2.5393", "In 2.8840 5.0785 -2.5393", "In 2.5393 2.8840 0.0000", "In 2.5393 2.1945 -5.0785", "In 7.6178 2.1945 0.0000", "In -2.5393 2.8840 -5.0785", "In 0.0000 2.5393 -7.2731", "In 5.0785 2.5393 2.1945", "In 5.0785 2.5393 -2.8840", "In 0.0000 2.5393 -2.1945", "O 0.9685 1.4232 -3.7361", "O 4.1100 3.6553 -1.3424", "O -0.9685 3.6553 -3.7361", "O 6.0471 1.4232 -1.3424", "O 0.9685 8.7339 -1.3424", "O 4.1100 -3.6553 -3.7361", "O -0.9685 6.5017 -1.3424", "O 6.0471 -1.4232 -3.7361", "O 1.3424 6.0471 -3.6553", "O 3.7361 -0.9685 -1.4232", "O 1.3424 4.1100 -1.4232", "O 3.7361 0.9685 -3.6553", "O 3.7361 6.0471 3.6553", "O 1.3424 -0.9685 -8.7339", "O 3.7361 4.1100 1.4232", "O 1.3424 0.9685 -6.5017", "O 1.4232 6.4210 0.9685", "O 3.6553 -1.3424 -6.0471", "O 3.6553 6.4210 -0.9685", "O 1.4232 -1.3424 -4.1100", "O 3.6553 3.7361 -4.1100", "O 1.4232 1.3424 -0.9685", "O 1.4232 3.7361 -6.0471", "O 3.6553 1.3424 0.9685"], "static_permittivity_in_r2SCAN_xx_yy_zz": [10.5, 10.5, 10.5], "supercells": {"small": {"atoms": 80, "nearest_image_Å": 10.2}, "main": {"atoms": 160, "nearest_image_Å": 14.4, "matrix": [[-1, 1, 0], [-1, -1, -2], [-1, -2, -1]], "k_point": [-0.02, 0.52, -0.25]}, "large": {"atoms": 320, "nearest_image_Å": 17.6}}}, "notes_on_the_results": {"notes_with_values_in_HSE06_unless_they_name_another_method": ["In HSE06 the host traps a hole by itself, 0.11 eV from the band's edge, so a further one that a defect holds no more than 0.05 eV deeper isn't counted."]}, "run_times": ["search of many r²SCAN relaxations, four at a time, in the small cell, 6 runs (80 atoms): 680 to 2,045 s each on 16 vCPUs (AMD EPYC).", "r²SCAN relaxation, in the main cell, 13 runs: 64 to 312 s each on 8 vCPUs (AMD EPYC, Intel Xeon).", "HSE06 band edges, in the primitive cell (40 atoms): 15 s on 32 vCPUs (AMD EPYC).", "r²SCAN band edges, in the primitive cell, 2 runs (40 atoms): 7 to 12 s each on 32 vCPUs (AMD EPYC).", "HSE06 relaxation, in the main cell, 6 runs: 6 to 17 s each on one H100.", "r²SCAN relaxation, in the large cell: 54 s on 32 vCPUs (AMD EPYC).", "r²SCAN relaxation, in the large cell, 3 runs: 7 to 13 s each on one H100.", "PBE0 relaxation, in the main cell, 4 runs: 7 to 13 s each on one H100.", "PBE0 band edges, in the primitive cell (40 atoms): 12 s on 32 vCPUs (AMD EPYC)."]}